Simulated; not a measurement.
{"material": "amorphous SiO₂/largely crystalline HfO₂ with an oxide layer of 75% Y and 25% Sc", "family": "dipole layers between amorphous silica and largely crystalline hafnia", "design": {"dopant": "Y", "codopant": "Sc", "share": 25}, "added_cations_1e14_per_cm2": {"Sc": 1.81, "Y": 5.44}, "method": "Learned potentials made this structure. NEP89 quenched the two films, and PET-MAD relaxed them, and then, with every mass set to 25 u, melted the middle of the stack at 5000 K, held it at 3200 K for 4.5 ps, cooled it to 1400 K in 9 ps and then to 100 K, and relaxed it. r²SCAN at 500 eV (PAW, Γ point, dipole correction) then relaxed it for up to 12 steps, towards 0.12 eV/Å. Atoms tagged 0 stayed where the potentials put them, and those tagged 2 moved as one body. The undoped stacks' and crystalline oxides' values were calculated beforehand in the DFT code, with the same PAW files. A threshold shift is the vacuum step of a blank, which is the same stack with a layer of HfO₂, less this stack's.", "check_against_measurements": "This method missed its check: for six elements, differences between mean shifts were 0.32 V off, where 0.25 was allowed and predicting no change gives 0.44. That supports a large change's direction, and not its size. The other quantities are unchecked. Measured with Sc alone, in other stacks: −0.05 V for a whole film of its oxide, with fixed charge taken out (Adachi et al., ECS Transactions 11(4), 157, 2007). Measured with Y alone, in other stacks: −0.14 V for 0.1 nm of its oxide, and −0.22 V for 0.7 nm (Zheng et al., IEEE Transactions on Electron Devices, 2022).", "limits": "There is no silicon channel, gate metal or fixed charge, and the layer was put at the interface by hand. The potentials have no explicit long-range electrostatics. PET-MAD's energies favour large dipoles more than r²SCAN's do, so it probably exaggerates differences between layers. The slab's free faces can set its gap. The melt's height is fixed by an assumed volume for each oxide, which the added thickness mostly repeats.", "note": "This is one small glass. Its step scatters from glass to glass by 0.6 to 1.2 V, depending on the layer, so only the mean of many is a prediction. A state's shares are as the DFT code divides it among the atoms, and another division would give other shares.", "zero_of_the_shifts": "The blank only adds HfO₂ to HfO₂, which should shift nothing, yet its vacuum step lies 0.26 ± 0.05 V from that of the stack with no layer, for an unknown cause. So the zero of these shifts is unsure by about that much, and those from the blank were mostly more negative than the measured ones.", "threshold_shift_of_all_cells_V": {"mean": -0.371, "standard_error": 0.071, "cells": 128, "mean_from_the_stack_with_no_layer": -0.106}, "r2SCAN": {"vacuum_step_hafnia_less_silica_eV": -0.913, "slab_gap_eV": 4.321, "highest_filled_state_shares": {"O": 0.96, "Si": 0.0, "Hf": 0.04, "Y": 0.0, "Sc": 0.0}, "lowest_empty_state_shares": {"O": 0.26, "Si": 0.01, "Hf": 0.12, "Y": 0.03, "Sc": 0.58}, "threshold_shift_V": -0.003, "largest_force_left_eV_per_angstrom": 0.114, "dopants": {"Sc": {"effective_coordination_number": 4.47, "oxygen_bond_angstrom": 2.067, "share_of_its_oxygens_on_Si": 0.56, "share_of_its_oxygens_on_Hf": 0.56}, "Y": {"effective_coordination_number": 5.24, "oxygen_bond_angstrom": 2.273, "share_of_its_oxygens_on_Si": 0.36, "share_of_its_oxygens_on_Hf": 0.64}}, "Si_O_Si_bridges": 41, "oxygens_on_one_Si": 14, "O_O_bonds": 0}, "structure_from_the_learned_potentials": {"cell_angstrom": [10.5, 10.5, 30.0], "elements": "O O O O O O O O O O Si O O Si O Si O Si Si Si O O Si O Si Si O O O O O O O O O Si Si Si Si O O O O Si Si Si Si O O O O O O Si O Si Si Si O Si Si O O O Si O O O O O O O O O Hf O O Hf O O O O Hf Hf O Hf Hf O O O O O O O Hf Hf Hf O O O Hf O O O O Hf O O O O O Hf Hf O O O O Hf O O O Hf Hf O O Hf Hf O O O Hf O Hf O O Hf Hf O Hf O Hf O O O O Y Y O O O O Sc Y Sc O O O O Y Y O O Y O", "tags": "11111101011001100110110011000111111010000000110010101101010001010100000021221212222211112112111112211221111222121222221121212211222221111121221111111111111111111111", "positions_angstrom": [[4.095, 4.175, 12.918], [3.587, 6.622, 13.933], [9.182, 9.829, 11.053], [1.28, 0.19, 10.517], [10.478, 4.382, 10.929], [10.23, 2.024, 11.531], [4.453, 9.65, 7.163], [8.814, 0.433, 13.365], [8.537, 1.467, 6.714], [9.49, 6.591, 11.522], [4.485, 5.74, 12.887], [7.376, 3.233, 5.401], [0.946, 4.693, 7.403], [4.689, 1.231, 14.521], [5.757, 0.202, 11.028], [6.876, 3.673, 9.324], [5.668, 2.308, 6.926], [5.81, 9.276, 11.773], [0.843, 3.012, 10.796], [7.638, 4.477, 6.442], [7.75, 4.61, 10.411], [6.96, 2.123, 9.814], [7.037, 1.801, 6.186], [3.736, 7.984, 9.222], [10.021, 1.513, 13.047], [10.35, 10.243, 9.949], [4.227, 7.091, 6.815], [0.634, 2.072, 6.994], [2.06, 8.692, 7.296], [9.594, 8.474, 13.379], [5.982, 5.95, 13.586], [4.466, 6.228, 11.295], [7.113, 9.111, 12.739], [0.587, 6.268, 13.727], [1.29, 8.182, 12.055], [10.15, 5.696, 7.426], [0.066, 7.315, 12.603], [1.544, 3.213, 7.732], [5.978, 0.838, 9.573], [6.539, 0.26, 5.809], [0.088, 8.867, 9.128], [5.784, 6.479, 8.791], [7.687, 3.846, 7.94], [4.573, 2.698, 8.052], [6.876, 5.508, 14.956], [4.933, 7.141, 10.01], [0.469, 8.68, 7.546], [9.09, 5.178, 6.301], [5.998, 8.181, 10.621], [5.279, 3.87, 8.966], [3.718, 1.483, 13.132], [10.352, 9.984, 6.77], [0.799, 0.524, 13.433], [8.668, 9.535, 12.549], [9.738, 0.863, 8.901], [2.977, 3.009, 13.072], [5.798, 6.813, 7.184], [9.254, 5.353, 10.457], [4.536, 1.378, 9.008], [9.944, 0.983, 7.3], [3.575, 8.362, 7.632], [6.406, 4.091, 15.645], [6.461, 5.6, 6.355], [2.184, 2.941, 11.671], [6.073, 9.755, 7.026], [4.057, 2.51, 15.296], [9.519, 5.755, 8.92], [6.605, 8.215, 6.874], [3.15, 3.108, 7.391], [6.627, 10.364, 8.441], [1.504, 2.949, 9.32], [10.481, 7.232, 7.029], [4.694, 1.438, 22.782], [6.281, 1.34, 14.473], [1.192, 8.159, 24.171], [1.189, 9.413, 22.588], [4.495, 9.082, 12.667], [6.441, 5.574, 23.071], [4.6, 10.064, 18.845], [1.194, 6.687, 22.784], [6.44, 4.2, 24.541], [8.188, 9.415, 22.588], [9.942, 5.576, 23.071], [4.694, 2.907, 24.173], [0.913, 5.946, 18.478], [1.153, 9.725, 20.469], [0.198, 10.192, 15.277], [2.454, 8.192, 20.235], [8.191, 6.69, 22.781], [1.203, 8.688, 15.962], [4.485, 2.798, 19.915], [1.195, 4.161, 22.591], [9.033, 2.92, 16.996], [5.405, 4.767, 18.406], [2.097, 2.969, 16.21], [10.11, 4.471, 17.923], [4.827, 8.799, 20.328], [2.944, 1.76, 24.599], [2.941, 4.2, 24.55], [8.161, 0.381, 18.993], [9.736, 1.411, 18.25], [9.937, 1.761, 24.598], [2.944, 7.011, 24.599], [6.323, 1.934, 17.414], [3.265, 4.615, 16.53], [4.965, 3.439, 16.981], [9.208, 0.438, 16.376], [6.441, 9.451, 24.547], [8.192, 1.443, 22.773], [4.692, 6.689, 22.78], [2.774, 0.394, 20.937], [9.939, 0.325, 23.072], [6.068, 1.373, 19.389], [6.44, 7.008, 24.598], [9.942, 7.011, 24.597], [4.698, 9.414, 22.586], [4.689, 4.162, 22.59], [2.941, 0.325, 23.071], [0.567, 4.707, 16.081], [9.93, 0.24, 20.998], [1.191, 1.438, 22.788], [4.703, 4.848, 20.335], [4.693, 8.159, 24.171], [10.159, 8.245, 20.212], [2.942, 9.452, 24.54], [8.192, 2.909, 24.167], [8.341, 9.46, 20.451], [6.376, 10.463, 20.92], [8.192, 4.167, 22.585], [6.446, 1.758, 24.596], [8.191, 8.159, 24.172], [9.94, 4.202, 24.543], [6.444, 0.322, 23.071], [2.806, 5.392, 20.866], [1.039, 2.942, 17.975], [1.101, 6.574, 20.295], [8.294, 4.264, 20.475], [7.111, 2.712, 20.26], [1.192, 2.91, 24.175], [4.776, 6.93, 19.668], [2.943, 5.572, 23.076], [9.937, 9.452, 24.544], [9.688, 3.078, 19.523], [6.552, 5.382, 20.939], [6.903, 8.282, 19.703], [5.035, 8.145, 14.803], [2.393, 10.004, 12.139], [8.418, 5.348, 14.58], [3.746, 7.937, 16.448], [1.522, 0.921, 16.006], [4.268, 10.302, 15.203], [7.753, 2.002, 15.717], [2.437, 2.141, 19.583], [10.187, 4.571, 14.32], [9.569, 2.63, 14.115], [1.033, 0.35, 18.747], [8.383, 5.33, 18.659], [3.427, 2.008, 17.621], [2.176, 6.518, 15.763], [3.043, 9.996, 17.052], [6.541, 6.772, 15.978], [1.816, 3.355, 14.157], [6.577, 6.604, 18.322], [9.985, 5.492, 20.981]]}, "structure_after_r2SCAN": {"cell_angstrom": [10.5, 10.5, 30.0], "elements": "O O O O O O O O O O Si O O Si O Si O Si Si Si O O Si O Si Si O O O O O O O O O Si Si Si Si O O O O Si Si Si Si O O O O O O Si O Si Si Si O Si Si O O O Si O O O O O O O O O Hf O O Hf O O O O Hf Hf O Hf Hf O O O O O O O Hf Hf Hf O O O Hf O O O O Hf O O O O O Hf Hf O O O O Hf O O O Hf Hf O O Hf Hf O O O Hf O Hf O O Hf Hf O Hf O Hf O O O O Y Y O O O O Sc Y Sc O O O O Y Y O O Y O", "tags": "11111101011001100110110011000111111010000000110010101101010001010100000021221212222211112112111112211221111222121222221121212211222221111121221111111111111111111111", "positions_angstrom": [[4.014, 4.196, 12.801], [3.498, 6.635, 13.864], [9.133, 9.817, 11.005], [1.254, 0.214, 10.486], [10.462, 4.413, 10.957], [10.115, 2.032, 11.386], [4.453, 9.65, 7.163], [8.72, 0.471, 13.272], [8.537, 1.467, 6.714], [9.459, 6.626, 11.504], [4.386, 5.762, 12.813], [7.376, 3.233, 5.401], [0.946, 4.693, 7.403], [4.597, 1.278, 14.39], [5.769, 0.2, 11.02], [6.876, 3.673, 9.324], [5.668, 2.308, 6.926], [5.777, 9.271, 11.749], [0.787, 3.017, 10.759], [7.638, 4.477, 6.442], [7.743, 4.619, 10.405], [6.964, 2.122, 9.802], [7.037, 1.801, 6.186], [3.736, 7.984, 9.222], [9.91, 1.561, 12.915], [10.33, 10.24, 9.939], [4.227, 7.091, 6.815], [0.634, 2.072, 6.994], [2.06, 8.692, 7.296], [9.548, 8.53, 13.352], [5.909, 5.98, 13.419], [4.368, 6.237, 11.226], [7.068, 9.092, 12.721], [0.557, 6.364, 13.69], [1.228, 8.263, 12.001], [10.15, 5.696, 7.426], [0.028, 7.387, 12.564], [1.544, 3.213, 7.732], [5.978, 0.838, 9.573], [6.539, 0.26, 5.809], [0.088, 8.867, 9.128], [5.784, 6.479, 8.791], [7.687, 3.846, 7.94], [4.573, 2.698, 8.052], [6.803, 5.58, 14.776], [4.916, 7.138, 9.993], [0.469, 8.68, 7.546], [9.09, 5.178, 6.301], [5.983, 8.168, 10.61], [5.279, 3.87, 8.966], [3.646, 1.483, 12.998], [10.352, 9.984, 6.77], [0.688, 0.586, 13.305], [8.602, 9.55, 12.498], [9.738, 0.863, 8.901], [2.922, 3.018, 13.003], [5.798, 6.813, 7.184], [9.236, 5.374, 10.457], [4.536, 1.378, 9.008], [9.944, 0.983, 7.3], [3.575, 8.362, 7.632], [6.303, 4.17, 15.449], [6.461, 5.6, 6.355], [2.116, 2.888, 11.618], [6.073, 9.755, 7.026], [3.95, 2.617, 15.069], [9.519, 5.755, 8.92], [6.605, 8.215, 6.874], [3.15, 3.108, 7.391], [6.627, 10.364, 8.441], [1.504, 2.949, 9.32], [10.481, 7.232, 7.029], [4.592, 1.663, 22.467], [6.184, 1.376, 14.304], [1.09, 8.384, 23.857], [1.087, 9.638, 22.274], [4.441, 9.094, 12.606], [6.339, 5.799, 22.756], [4.518, 10.253, 18.585], [1.092, 6.912, 22.469], [6.338, 4.424, 24.227], [8.086, 9.64, 22.274], [9.839, 5.801, 22.756], [4.592, 3.132, 23.858], [0.827, 6.14, 18.1], [1.047, 9.894, 20.173], [0.038, 10.264, 15.134], [2.316, 8.378, 19.844], [8.089, 6.915, 22.466], [1.039, 8.789, 15.846], [4.386, 3.018, 19.544], [1.093, 4.386, 22.277], [8.932, 3.045, 16.782], [5.316, 4.979, 18.116], [1.953, 3.036, 16.026], [9.982, 4.599, 17.683], [4.769, 9.002, 20.054], [2.841, 1.985, 24.284], [2.839, 4.426, 24.235], [8.01, 0.596, 18.748], [9.649, 1.564, 18.044], [9.835, 1.986, 24.284], [2.842, 7.236, 24.284], [6.199, 2.061, 17.154], [3.119, 4.687, 16.378], [4.822, 3.578, 16.79], [9.067, 0.548, 16.222], [6.339, 9.676, 24.232], [8.09, 1.668, 22.458], [4.59, 6.914, 22.465], [2.684, 0.565, 20.642], [9.837, 0.55, 22.757], [5.988, 1.537, 19.116], [6.338, 7.233, 24.283], [9.84, 7.236, 24.282], [4.596, 9.639, 22.272], [4.587, 4.387, 22.276], [2.839, 0.55, 22.756], [0.437, 4.723, 15.862], [9.829, 0.464, 20.66], [1.089, 1.662, 22.474], [4.596, 5.07, 20.026], [4.591, 8.384, 23.856], [10.038, 8.447, 19.905], [2.84, 9.677, 24.225], [8.09, 3.134, 23.853], [8.25, 9.648, 20.168], [6.276, 10.651, 20.646], [8.09, 4.392, 22.271], [6.344, 1.983, 24.281], [8.089, 8.384, 23.858], [9.838, 4.427, 24.228], [6.342, 0.547, 22.756], [2.682, 5.595, 20.537], [0.916, 3.078, 17.812], [0.998, 6.754, 19.935], [8.166, 4.456, 20.188], [6.956, 2.922, 20.006], [1.09, 3.136, 23.861], [4.673, 7.132, 19.404], [2.84, 5.798, 22.761], [9.835, 9.677, 24.229], [9.531, 3.242, 19.289], [6.446, 5.611, 20.627], [6.801, 8.496, 19.415], [4.886, 8.19, 14.724], [2.362, 10.062, 12.104], [8.352, 5.427, 14.424], [3.588, 8.027, 16.35], [1.36, 1.02, 15.82], [4.142, 10.379, 15.092], [7.613, 2.125, 15.547], [2.36, 2.311, 19.346], [10.11, 4.633, 14.085], [9.438, 2.703, 13.934], [0.958, 0.481, 18.458], [8.274, 5.496, 18.372], [3.296, 2.095, 17.379], [1.998, 6.6, 15.738], [2.865, 10.097, 16.918], [6.456, 6.859, 15.776], [1.698, 3.406, 14.002], [6.493, 6.784, 18.075], [9.892, 5.699, 20.649]]}, "run_times": ["melt and quench of 2 cells with the learned potential PET-MAD, 64 runs (164 atoms): 2,374 to 6,176 s each on 4 vCPUs (AMD EPYC, Intel Xeon).", "r²SCAN relaxation, 128 runs (164 atoms): 116 to 1,543 s each on 16 vCPUs (AMD EPYC, Intel Xeon).", "HSE06 single point, 4 runs (164 atoms): 417 to 856 s each on 16 vCPUs (AMD EPYC, Intel Xeon)."]}